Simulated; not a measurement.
{"formula": "Tl2CaHgF6", "space_group": "P-1", "property": "orbital make-up of the electronic states", "method": {"name": "r²SCAN, with Löwdin's projections of the states", "program": "our DFT code", "known_error": "In our tests on 61 crystals, our DFT code and VASP agreed within 0.05 eV on a centre and 1 point on a share nine times in ten, but another choice of orbitals often changes a share by 10 to 60% of itself, and typically moves a centre by 0.1 eV, or by 0.3 for an early metal's d and 0.7 for a metal's p."}, "notes": ["Our DFT code projects the states on free atoms' orbitals, made orthogonal by Löwdin's method, and our own script averages over energy, so counts and shares are approximate.", "A shell's centre is the mean energy of the middle 80% of its filled states, over all its element's atoms, and its marks are the means around their 10% and 90% points. Its count includes its share of the bonds, so a formally empty shell has one too.", "What a shell has below the lowest energy that is counted, as in the 2s bands of N, O and F, is left out, so its count can be short.", "Energies are from the valence-band top, and states are counted down to −12 eV, or −17 for Tl 6s and Hg 5d. A shell may have gaps between its marks, so its centre is a mean and needn't be a level. Weight in a distant band can pull a mark far out, and the centre too.", "The shares of the highest filled and the lowest empty state are means over any states that are degenerate with them. Those within 0.3 eV can differ, since a flatter band nearby can outweigh that state.", "The empty d shell of Ca is projected on for the shares, and not for the counts.", "The d shell of Ca is wide enough to take in part of the neighbours' states, so its weight in the filled states can be too high.", "These states are calculated without spin–orbit coupling, which would split Hg 5d and Tl 6p.", "The remaining notes are on the crystal's structure and ground state.", "Without spin–orbit coupling, the gap in r²SCAN of a halide of Tl or Pb is typically about 10% too narrow."], "caution": "Some of these results are doubtful; see the notes after them.", "structure": {"cell": {"a": 6.255, "b": 6.262, "c": 6.28, "alpha": 89.27, "beta": 60.55, "gamma": 60.12}, "sites": [["Tl", "2i", 0.4908, 0.2635, 0.7645], ["Ca", "1a", 0, 0, 0], ["Hg", "1g", 0, 0.5, 0.5], ["F", "2i", 0.0092, 0.2934, 0.1893], ["F", "2i", 0.0581, 0.1736, 0.6784], ["F", "2i", 0.4911, 0.7104, 0.8035]], "relaxed_in": "r²SCAN", "starting_structure": "a calculated one from the Alexandria database"}, "values": {"filled_shells": {"Tl 6s": {"electrons_per_atom": 1.9, "centre_eV": -1.94, "lower_mark_eV": -4.3, "upper_mark_eV": -0.2}, "Tl 6p": {"electrons_per_atom": 0.4, "centre_eV": -2.61, "lower_mark_eV": -4.2, "upper_mark_eV": -1.4}, "Hg 5d": {"electrons_per_atom": 9.9, "centre_eV": -3.86, "lower_mark_eV": -4.9, "upper_mark_eV": -0.9}, "F 2p": {"electrons_per_atom": 5.7, "centre_eV": -2.31, "lower_mark_eV": -4.1, "upper_mark_eV": -0.9}}, "shares_within_0.3_eV_of_the_valence_band_top_percent": {"F 2p": 49, "Tl 6s": 45, "Hg 5d": 4, "Tl 6p": 1, "the rest": 1}, "shares_within_0.3_eV_of_the_conduction_band_bottom_percent": {"Tl 6p": 30, "F 2p": 18, "Ca 3d": 6, "Tl 6s": 1, "the rest": 45}, "shares_of_the_highest_filled_state_percent": {"Tl 6s": 53, "F 2p": 45, "Hg 5d": 1}, "shares_of_the_lowest_empty_state_percent": {"Tl 6p": 38, "F 2p": 15, "Ca 3d": 7, "the rest": 39}}, "ground_state": {"method": "r²SCAN", "program": "our DFT code", "energy_above_hull_meV_per_atom": 43, "magnetic_order": "none"}, "notes_on_the_results": {"notes": ["The rest of the states lies in shells that aren't named, such as most elements' outer s, or in no orbital, as between the atoms. At the conduction-band bottom it is so large that the named shells are a poor description. Most metals' empty p shells aren't projected on, so their neighbours' counts and shares take in part of that weight.", "The remaining notes are on the crystal's structure and ground state.", "The crystal's relaxation began in space group P1 with 10 atoms in the primitive cell, and ended within 0.03 Å of the higher symmetry of space group P-1."]}, "run_times": {"this_property": ["Our DFT code, r²SCAN single point with density of states, 2 runs (10 atoms, 150 k-points, 1,573-point k-mesh for the density of states): 87 s to 1.8 min each on 16 vCPUs (Intel Xeon).", "Of these, the runs added for the analysis of the shells (methods run: r²SCAN) used 23 vCPU-minutes.", "Of these, the runs added for the analysis of the band edges (methods run: r²SCAN) used 28 vCPU-minutes.", "A calculation may also rest on runs that weren't added for it."]}}